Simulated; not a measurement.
{"formula": "SnP2O7", "space_group": "P-1", "property": "infrared spectrum", "method": {"name": "r²SCAN, from the harmonic vibrations at Γ and the Born charges", "program": "dft", "known_error": "In our tests of r²SCAN on 200 measured infrared and Raman lines of 41 crystals, half of the frequencies were within 1.6% and nine in ten within 7%, soft ones worst, but no intensity was compared with a measurement."}, "notes": ["By symmetry, the optical modes are 30Ag, seen in Raman spectra alone; and 27Au, seen in infrared spectra alone.", "Only a few kinds of bond are examined in naming a mode's motion, so it may also stretch others.", "The lines are at their harmonic, transverse frequencies. Stability away from Γ wasn't calculated. Intensities are areas, averaged over directions and for a mole of the formula as it's written. A relative one has the largest as 100, and is null where symmetry forbids the line. Only the main shares of the kinetic energy are given.", "The values leave out spin–orbit coupling.", "The remaining notes are on the crystal's structure and ground state.", "The gap in r²SCAN is typically 20 to 30% too narrow, by our tests."], "caution": "Some of these results are doubtful; see the notes after them.", "structure": {"cell": {"a": 5.116, "b": 6.764, "c": 8.415, "alpha": 68.66, "beta": 88.81, "gamma": 88.8}, "sites": [["Sn", "2i", 0.2419, 0.2104, 0.2312], ["P", "2i", 0.2474, 0.1161, 0.6636], ["P", "2i", 0.2768, 0.4512, 0.8127], ["O", "2i", 0.0356, 0.9407, 0.2842], ["O", "2i", 0.0958, 0.6414, 0.7396], ["O", "2i", 0.1765, 0.2867, 0.9781], ["O", "2i", 0.2857, 0.344, 0.6733], ["O", "2i", 0.3099, 0.1494, 0.4804], ["O", "2i", 0.4372, 0.9623, 0.7866], ["O", "2i", 0.4439, 0.4843, 0.1746]], "relaxed_in": "r²SCAN", "starting_structure": "a calculated one from the Materials Project"}, "values": {"infrared_active_lines": 27, "strongest_line_cm-1": 984, "its_intensity_km_per_mol": 1931, "total_intensity_km_per_mol": 8225, "highest_polar_longitudinal_frequency_cm-1": 1284, "lines": [{"frequency_cm-1": 76, "symmetry": "Ag", "relative_intensity": null, "raman_active": true, "kinetic_energy": "O 48%, Sn 40%"}, {"frequency_cm-1": 79, "symmetry": "Ag", "relative_intensity": null, "raman_active": true, "kinetic_energy": "O 47%, Sn 43%"}, {"frequency_cm-1": 90, "symmetry": "Ag", "relative_intensity": null, "raman_active": true, "kinetic_energy": "O 75%, P 17%", "motion": "turns P₂O₇ groups"}, {"frequency_cm-1": 122, "symmetry": "Ag", "relative_intensity": null, "raman_active": true, "kinetic_energy": "O 68%, P 18%"}, {"frequency_cm-1": 144, "symmetry": "Ag", "relative_intensity": null, "raman_active": true, "kinetic_energy": "O 56%, Sn 34%"}, {"frequency_cm-1": 147, "symmetry": "Au", "relative_intensity": 3, "raman_active": false, "kinetic_energy": "O 93%", "motion": "bends P₂O₇ groups"}, {"frequency_cm-1": 159, "symmetry": "Ag", "relative_intensity": null, "raman_active": true, "kinetic_energy": "O 58%, Sn 32%"}, {"frequency_cm-1": 179, "symmetry": "Au", "relative_intensity": 0, "raman_active": false, "kinetic_energy": "O 81%, P 16%", "motion": "turns P₂O₇ groups"}, {"frequency_cm-1": 181, "symmetry": "Au", "relative_intensity": 3, "raman_active": false, "kinetic_energy": "O 89%", "motion": "bends P₂O₇ groups"}, {"frequency_cm-1": 192, "symmetry": "Au", "relative_intensity": 4, "raman_active": false, "kinetic_energy": "O 79%"}, {"frequency_cm-1": 195, "symmetry": "Ag", "relative_intensity": null, "raman_active": true, "kinetic_energy": "O 79%", "motion": "turns P₂O₇ groups"}, {"frequency_cm-1": 206, "symmetry": "Ag", "relative_intensity": null, "raman_active": true, "kinetic_energy": "O 77%, P 16%"}, {"frequency_cm-1": 227, "symmetry": "Au", "relative_intensity": 0, "raman_active": false, "kinetic_energy": "O 88%", "motion": "turns P₂O₇ groups"}, {"frequency_cm-1": 230, "symmetry": "Au", "relative_intensity": 5, "raman_active": false, "kinetic_energy": "O 76%, Sn 16%"}, {"frequency_cm-1": 261, "symmetry": "Ag", "relative_intensity": null, "raman_active": true, "kinetic_energy": "O 57%, Sn 31%"}, {"frequency_cm-1": 270, "symmetry": "Au", "relative_intensity": 14, "raman_active": false, "kinetic_energy": "O 49%, Sn 43%"}, {"frequency_cm-1": 286, "symmetry": "Ag", "relative_intensity": null, "raman_active": true, "kinetic_energy": "O 70%, Sn 16%"}, {"frequency_cm-1": 292, "symmetry": "Au", "relative_intensity": 8, "raman_active": false, "kinetic_energy": "O 60%, Sn 29%"}, {"frequency_cm-1": 309, "symmetry": "Ag", "relative_intensity": null, "raman_active": true, "kinetic_energy": "O 80%"}, {"frequency_cm-1": 340, "symmetry": "Au", "relative_intensity": 4, "raman_active": false, "kinetic_energy": "O 72%, Sn 16%", "motion": "bends P₂O₇ groups"}, {"frequency_cm-1": 346, "symmetry": "Au", "relative_intensity": 0, "raman_active": false, "kinetic_energy": "O 90%", "motion": "bends P₂O₇ groups"}, {"frequency_cm-1": 347, "symmetry": "Ag", "relative_intensity": null, "raman_active": true, "kinetic_energy": "O 65%, Sn 20%", "motion": "bends P₂O₇ groups"}, {"frequency_cm-1": 376, "symmetry": "Au", "relative_intensity": 4, "raman_active": false, "kinetic_energy": "O 70%, Sn 23%"}, {"frequency_cm-1": 378, "symmetry": "Ag", "relative_intensity": null, "raman_active": true, "kinetic_energy": "O 86%", "motion": "bends P₂O₇ groups"}, {"frequency_cm-1": 383, "symmetry": "Au", "relative_intensity": 3, "raman_active": false, "kinetic_energy": "O 90%", "motion": "bends P₂O₇ groups"}, {"frequency_cm-1": 388, "symmetry": "Ag", "relative_intensity": null, "raman_active": true, "kinetic_energy": "O 90%", "motion": "bends P₂O₇ groups"}, {"frequency_cm-1": 398, "symmetry": "Ag", "relative_intensity": null, "raman_active": true, "kinetic_energy": "O 86%", "motion": "bends P₂O₇ groups"}, {"frequency_cm-1": 413, "symmetry": "Au", "relative_intensity": 3, "raman_active": false, "kinetic_energy": "O 87%", "motion": "bends P₂O₇ groups"}, {"frequency_cm-1": 424, "symmetry": "Ag", "relative_intensity": null, "raman_active": true, "kinetic_energy": "O 87%", "motion": "bends P₂O₇ groups"}, {"frequency_cm-1": 457, "symmetry": "Au", "relative_intensity": 5, "raman_active": false, "kinetic_energy": "O 92%", "motion": "bends P₂O₇ groups"}, {"frequency_cm-1": 471, "symmetry": "Ag", "relative_intensity": null, "raman_active": true, "kinetic_energy": "O 92%", "motion": "bends P₂O₇ groups"}, {"frequency_cm-1": 472, "symmetry": "Au", "relative_intensity": 30, "raman_active": false, "kinetic_energy": "O 53%, P 46%", "motion": "bends P₂O₇ groups"}, {"frequency_cm-1": 502, "symmetry": "Ag", "relative_intensity": null, "raman_active": true, "kinetic_energy": "O 62%, P 35%", "motion": "bends P₂O₇ groups"}, {"frequency_cm-1": 558, "symmetry": "Au", "relative_intensity": 3, "raman_active": false, "kinetic_energy": "O 69%, P 31%", "motion": "bends P₂O₇ groups"}, {"frequency_cm-1": 564, "symmetry": "Ag", "relative_intensity": null, "raman_active": true, "kinetic_energy": "O 71%, P 29%", "motion": "bends P₂O₇ groups"}, {"frequency_cm-1": 571, "symmetry": "Ag", "relative_intensity": null, "raman_active": true, "kinetic_energy": "O 70%, P 30%", "motion": "bends P₂O₇ groups"}, {"frequency_cm-1": 578, "symmetry": "Au", "relative_intensity": 0, "raman_active": false, "kinetic_energy": "O 68%, P 32%", "motion": "bends P₂O₇ groups"}, {"frequency_cm-1": 606, "symmetry": "Au", "relative_intensity": 5, "raman_active": false, "kinetic_energy": "O 66%, P 29%", "motion": "bends P₂O₇ groups"}, {"frequency_cm-1": 613, "symmetry": "Ag", "relative_intensity": null, "raman_active": true, "kinetic_energy": "O 67%, P 26%", "motion": "bends P₂O₇ groups"}, {"frequency_cm-1": 639, "symmetry": "Au", "relative_intensity": 3, "raman_active": false, "kinetic_energy": "O 65%, P 31%", "motion": "bends P₂O₇ groups"}, {"frequency_cm-1": 654, "symmetry": "Ag", "relative_intensity": null, "raman_active": true, "kinetic_energy": "O 65%, P 30%", "motion": "bends P₂O₇ groups"}, {"frequency_cm-1": 725, "symmetry": "Au", "relative_intensity": 4, "raman_active": false, "kinetic_energy": "P 60%, O 40%", "motion": "stretches P–O symmetrically"}, {"frequency_cm-1": 747, "symmetry": "Ag", "relative_intensity": null, "raman_active": true, "kinetic_energy": "P 58%, O 42%", "motion": "stretches P–O symmetrically"}, {"frequency_cm-1": 984, "symmetry": "Ag", "relative_intensity": null, "raman_active": true, "kinetic_energy": "O 81%, P 19%", "motion": "stretches P–O"}, {"frequency_cm-1": 984, "symmetry": "Au", "relative_intensity": 100, "raman_active": false, "kinetic_energy": "O 81%, P 19%", "motion": "stretches P–O"}, {"frequency_cm-1": 1069, "symmetry": "Ag", "relative_intensity": null, "raman_active": true, "kinetic_energy": "O 63%, P 37%", "motion": "stretches P–O antisymmetrically"}, {"frequency_cm-1": 1071, "symmetry": "Au", "relative_intensity": 4, "raman_active": false, "kinetic_energy": "O 62%, P 38%", "motion": "stretches P–O antisymmetrically"}, {"frequency_cm-1": 1077, "symmetry": "Ag", "relative_intensity": null, "raman_active": true, "kinetic_energy": "O 73%, P 26%", "motion": "stretches P–O antisymmetrically"}, {"frequency_cm-1": 1088, "symmetry": "Au", "relative_intensity": 30, "raman_active": false, "kinetic_energy": "O 79%, P 21%", "motion": "stretches P–O"}, {"frequency_cm-1": 1093, "symmetry": "Au", "relative_intensity": 18, "raman_active": false, "kinetic_energy": "O 90%", "motion": "stretches P–O"}, {"frequency_cm-1": 1098, "symmetry": "Ag", "relative_intensity": null, "raman_active": true, "kinetic_energy": "O 72%, P 28%", "motion": "stretches P–O antisymmetrically"}, {"frequency_cm-1": 1112, "symmetry": "Au", "relative_intensity": 91, "raman_active": false, "kinetic_energy": "O 66%, P 34%", "motion": "stretches P–O antisymmetrically"}, {"frequency_cm-1": 1124, "symmetry": "Ag", "relative_intensity": null, "raman_active": true, "kinetic_energy": "O 78%, P 22%", "motion": "stretches P–O"}, {"frequency_cm-1": 1129, "symmetry": "Ag", "relative_intensity": null, "raman_active": true, "kinetic_energy": "O 70%, P 29%", "motion": "stretches P–O antisymmetrically"}, {"frequency_cm-1": 1146, "symmetry": "Au", "relative_intensity": 71, "raman_active": false, "kinetic_energy": "O 67%, P 33%", "motion": "stretches P–O antisymmetrically"}, {"frequency_cm-1": 1170, "symmetry": "Ag", "relative_intensity": null, "raman_active": true, "kinetic_energy": "O 66%, P 34%", "motion": "stretches P–O antisymmetrically"}, {"frequency_cm-1": 1253, "symmetry": "Au", "relative_intensity": 9, "raman_active": false, "kinetic_energy": "O 65%, P 35%", "motion": "stretches P–O antisymmetrically"}]}, "ground_state": {"method": "r²SCAN", "program": "dft", "energy_above_hull_meV_per_atom": 0, "magnetic_order": "none"}, "notes_on_the_results": {"notes": ["The second strongest line, at 1112 cm⁻¹, is 91% as strong as the strongest, so a small error could make them change places.", "The Born charges, as means over directions and each element's atoms, are 4.33 for Sn, 3.82 for P and −1.71 for O. A line's dipole needn't follow from the mean Born charges, since their principal values run from −3.76 to −0.87 for O."]}, "run_times": {"this_property": ["r²SCAN DFPT Γ-point phonons, permittivity and Born charges with their ground state (20 atoms, 45 k-points, further k-points of its own for the field's response): 62 s on 16 vCPUs (Intel Xeon)."]}}